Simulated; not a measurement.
{"property": "migration barrier, by several methods", "host": "ZnO", "host_structure": "wurtzite", "defect": "interstitial Mn", "charge": 2, "unpaired_electrons": 5, "definition": "The highest point of the lowest path that was found on which the guest can travel without end in at least one direction, counted from the defect's lowest form (a form is a relaxed local minimum), at a fixed charge and spin. As for diffusion in equilibrium, the path needn't pass through that form, though a guest that starts there has to get out of it first. The guest may take a host atom's site while that atom stays beside it (within 3.3 Å for the lowest form, unless the path has a lower one, and about 4.7 Å on the way, or 0.3 Å more in the larger cell). It leaves out the energy to form the defect, and any trapping at others. That path is r²SCAN's, for travel in all three dimensions, to within about 0.05 eV. A rough first look in r²SCAN tried the charges +3, +2, +1 and 0, and set aside +1 and 0, for which it had no lowest form that held its carriers. This one was taken as the lowest of the rest over part of the gap. It needn't be the stable one at a given Fermi level.", "in_every_method": "The structures are r²SCAN's, in fixed supercells on the host's r²SCAN lattice, and the other methods' values are at those. A method shares the doubts of those that it builds on. There is no zero-point, thermal or spin–orbit term, and the two functionals have no added dispersion term. The number of unpaired electrons is held. A charged cell has a uniform background, and no correction, which would nearly cancel in a barrier.", "check_against_measurements": "The only measured barriers of interstitials in oxides were of H, Li and He in TiO₂, SnO₂ and In₂O₃. The methods agreed far better with each other than with those. The search can miss a lower form or path, which no later method would mend, and a measured barrier can include trapping or be along a harder direction.", "methods": [{"method": "r²SCAN", "program": "dft", "how": "Plane-wave PAW DFT, on the host's r²SCAN lattice, with the supercell fixed and all atoms free. Forms were relaxed from many starts and joined by climbing-image elastic bands, in r²SCAN at 420 eV, in 96 sites with one mean-value k-point. The search then went on from its low forms and hops in 300 sites with one mean-value k-point. In all it took 155 relaxations and 134 bands in r²SCAN. r²SCAN's barrier is from single points on the deciding structures, at 520 eV with 2×2×2 k-points. Those runs were made earlier, and aren't among the times below.", "known_error": "It missed 5 measured barriers in oxides by 0.42 eV on average (at worst 1.16 too low).", "barrier_eV": 0.56}, {"method": "HSE06", "program": "dft", "how": "r²SCAN's value, plus the change from r²SCAN to HSE06 in self-consistent single points, in 96 sites at 520 eV with one mean-value k-point.", "known_error": "It missed 5 measured barriers in oxides by 0.44 eV on average (at worst 1.17 too low).", "barrier_eV": 0.67}, {"method": "RPA+ on r²SCAN's orbitals", "program": "dft", "how": "r²SCAN's value, plus the change from r²SCAN to exact exchange with random-phase correlation and a local short-range correction, evaluated once on r²SCAN's orbitals. That is for the whole cell of 96 sites at 500 eV, without the cores' correlation, at the one k-point (½, ½, 0).", "known_error": "It missed 5 measured barriers in oxides by 0.47 eV on average (at worst 1.16 too low). Another k-point moved its change by up to 0.24 eV in a test with a small gap, and by 0.03 or less in four others.", "barrier_eV": 0.74, "each_run_with_its_scf": ["42.8 minutes on 32 vCPUs, with 37 GiB", "46.5 minutes on 32 vCPUs, with 37 GiB"]}, {"method": "RPA+ on HSE06's orbitals", "program": "dft", "how": "HSE06's value, plus the change from HSE06 to exact exchange with random-phase correlation and a local short-range correction, evaluated once on HSE06's orbitals. That is for the whole cell of 96 sites at 500 eV, without the cores' correlation, at the one k-point (½, ½, 0).", "known_error": "It missed 5 measured barriers in oxides by 0.47 eV on average (at worst 1.16 too low). Other k-points moved its change by up to 0.05 eV in five hops in Si and Ge.", "barrier_eV": 0.75, "each_run_with_its_scf": ["79.7 minutes on 60 vCPUs, with 52 GiB", "65.7 minutes on 60 vCPUs, with 52 GiB"]}, {"method": "CCSD(T) embedded in RPA+", "program": "dft", "how": "The value in RPA+ on HSE06's orbitals, plus the change when coupled cluster with singles, doubles and perturbative triples replaces it for a region around the defect, in the same cell and at the same k-point. It keeps about 8 to 11 virtual natural orbitals for each occupied one, with an MP2 correction for more. The rest of the crystal stays in RPA+.", "known_error": "It missed 5 measured barriers in oxides by 0.46 eV on average (at worst 1.13 too low). A larger region or more virtual orbitals moved it by up to 0.03 eV in five simple closed-shell hops.", "why_null": "It wasn't run, since a region of whole shells, with all the nearest neighbours of the atoms that change, would have over about 33 occupied orbitals, the limit that was set for these machines' memory.", "barrier_eV": null}], "structures": {"about": "r²SCAN's places in the smaller cell, in Å, of the atoms near the change, at the minimum and then at the saddle, where like atoms are paired by nearness. The saddle needn't lie beside the minimum, so the arrows needn't show a single hop, and an atom's periodic image may be nearer to the guest than the place that is shown.", "unit_cell_ang": [[3.235, 0.0, 0.0], [-1.618, 2.802, 0.0], [0.0, 0.0, 5.211]], "supercell_ang": [[0.0, 0.0, 10.422], [0.0, 11.207, 0.0], [-9.705, -5.603, 0.0]], "atoms": ["Mn 0.00 0.00 0.00 → 0.52 0.16 -0.39", "Zn 1.48 0.86 -1.87 → 1.36 1.99 -2.11", "O 3.08 1.78 -1.71 → 3.15 1.85 -1.73", "O -0.34 1.57 -1.53 → -0.42 1.66 -1.57", "O 1.24 0.71 1.35 → 1.24 0.73 1.31", "O 1.18 -1.08 -1.53 → 1.21 -1.23 -1.57", "O 1.32 0.76 -3.99 → 1.31 0.89 -3.99", "O -1.83 0.73 0.98 → -1.88 0.74 1.01", "O -0.28 -1.95 0.98 → -0.27 -2.01 1.00", "O 1.28 4.42 -1.56 → 1.29 4.23 -1.59", "Zn 3.10 1.79 -3.74 → 3.20 1.74 -3.80", "Zn -0.43 1.71 -3.63 → -0.54 1.68 -3.79", "Zn -2.19 0.78 -1.06 → -2.14 0.70 -0.95", "Zn -0.42 -2.28 -1.07 → -0.38 -2.30 -0.98", "Zn -0.34 1.83 1.92 → -0.39 1.74 1.86", "Zn 1.42 -1.21 1.92 → 1.35 -1.21 1.87", "Zn 2.93 3.57 -0.92 → 3.09 3.64 -0.84", "O -1.94 -1.12 -1.53 → -1.90 -1.15 -1.54", "Zn 1.27 -1.23 -3.63 → 1.29 -1.08 -3.53", "Zn -0.34 3.49 -0.92 → -0.47 3.59 -0.83", "Zn -2.00 -1.16 1.72 → -1.93 -1.15 1.66", "Zn 1.30 4.49 -3.53 → 1.30 4.51 -3.60", "O -0.33 3.56 -4.13 → -0.34 3.56 -4.15", "O 2.91 3.62 -4.23 → 2.92 3.60 -4.22", "Zn 4.56 0.75 -0.92 → 4.52 0.71 -0.94", "Zn 2.85 -2.04 -0.92 → 2.86 -2.10 -0.93"]}, "run_times": ["r²SCAN single point, in the DFT code, 2 runs (97 atoms): 16 to 18 s each on 16 vCPUs (AMD EPYC).", "HSE06 single point, in the DFT code, 2 runs (97 atoms): 118 to 120 s each on 16 vCPUs (AMD EPYC).", "RPA+ single point on r²SCAN's orbitals, in the DFT code, 2 runs (97 atoms): 2,566 to 2,794 s each on 32 vCPUs (AMD EPYC).", "RPA+ single point on HSE06's orbitals, in the DFT code, 2 runs (97 atoms): 3,943 to 4,784 s each on 60 vCPUs (Intel Xeon)."]}